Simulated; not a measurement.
{"formula": "LaY2Te4", "space_group": "Cmcm", "property": "optical response and colour of a metal", "method": {"name": "r²SCAN+rVV10", "program": "dft", "known_error": "In our tests on 21 metals, its reflectance near 633 nm missed the measured one by 4 percentage points in the median, but by 19 to 28 in copper, TiN and AuAl₂, and in an earlier test by 38 in VN."}, "notes": ["The spectrum is that of independent particles, without local fields or spin–orbit coupling. The free electrons' damping isn't calculated, but taken as 0.1 eV. The transitions between bands are smeared by 0.1 eV, and their lifetimes, which would smooth peaks and dips, are left out.", "A reflectance is a flat surface's at normal incidence, and the colour is that of its mirror reflection in daylight. They and ε are means over polarisations. The film is free-standing and has that mean ε, and the sunlight is AM1.5G. The sphere is far smaller than the wavelength, and a value for a range is a mean over photon energy.", "r²SCAN+rVV10 misplaces the f levels of La, so the transitions from or to them are unreliable.", "The lowest plasmon is taken as the first energy at which ε₁ rises through zero with an ε₂ under 2, or under 5 if that zero is sharp. The strongest peak of energy loss can lie far higher. Over 8 eV ε₁ often grazes zero, so the plasmon can be many eV wide, and another zero could have counted. Its energy hasn't been tested against measurement."], "structure": {"cell": {"a": 4.342, "b": 14.316, "c": 14.895}, "sites": [["La", "4c", 0, 0.121, 0.25], ["Y", "8f", 0, 0.3683, 0.0654], ["Te", "4a", 0, 0, 0], ["Te", "4c", 0, 0.4547, 0.25], ["Te", "8f", 0, 0.2736, 0.6205]], "relaxed_in": "r²SCAN+rVV10", "starting_structure": "a calculated one from the Alexandria database"}, "values": {"unscreened_plasma_energy_of_free_electrons_eV": 2.08, "least_unscreened_plasma_energy_over_polarisations_eV": 1.49, "polarisation_of_plasmon_and_onset": "along a", "lowest_plasmon_eV": 15.45, "interband_onset_eV": null, "reflectance_percent": {"450 nm": 36, "550 nm": 26, "633 nm": 21, "650 nm": 21}, "permittivity_at_633_nm": {"ε1": 7.3, "ε2": 1.0}, "interband_ε2": {"0.5 eV": 16, "0.75 eV": 9.1, "1 eV": 5.4, "1.25 eV": 2.9, "1.5 eV": 1.9, "2 eV": 0.95, "3 eV": 9.8, "5 eV": 9.0}, "colour_CIELAB": {"L*": 58, "a*": 0, "b*": -14, "C*": 14}, "sunlight_absorbed_by_an_opaque_piece_percent": 72, "daylight_through_a_10_nm_film_percent": 75, "width_of_hyperbolic_range_eV": 0.0, "absorption_of_a_small_sphere_in_water_um2_per_um3": {"400 to 700 nm": 3.5, "700 to 1350 nm": 7.7}, "mean_interband_ε2_from_800_to_2500_nm": 6.4}, "ground_state": {"method": "r²SCAN+rVV10", "program": "dft", "energy_above_hull_meV_per_atom": 20, "magnetic_order": "none"}, "notes_on_the_results": {"notes": ["The free electrons' plasma energy is 2.08 eV (2.8 along a, 1.5 along b and 1.7 along c). The plasmon is given for light polarised along a, where the crystal conducts best. That polarisation's ε₁ first rises through zero at 1.03 eV, but with an ε₂ of 4.5 that is too damped to count as a plasmon. With such a loss a zero counts only if its width is under a fifth of its energy, and this one's width is 0.53 eV. The lowest zero that is sharp, or has little loss, is the plasmon at 15.45 eV. By axis, the lowest plasmons are: none under 8 eV (a zero at 1.03 eV is too damped) along a, 1.24 eV (a zero at 0.25 eV is too damped) along b and none under 8 eV (a zero at 0.59 eV is too damped) along c.", "Up to 8 eV, the mean ε₂ of the transitions between bands has local peaks of 16 at 0.5 eV and 13 at 3.4 eV. For light polarised along a, the ε₂ of the transitions between bands is already over 1 at 0.3 eV, the lowest energy that is looked at, so no onset is given. A clear window, in which it stays under 1 just above the plasmon, is looked for only where the plasmon lies under 5 eV.", "At 633 nm, depending on the polarisation, it reflects 19% along a, 21% along b and 24% along c, a contrast of 5 points.", "Between 0.5 and 5 eV, a small sphere of it in water absorbs with its most prominent peak at 1.18 eV, where its cross-section for each volume is 14 μm² per μm³ and ε is −1.6 + 3.9i for the polarisation that absorbs most. By 5 eV that cross-section has risen further, to 44. The sphere's plasmon needs ε₁ near −3.5 and a small ε₂.", "From 0.3 eV, the lowest energy that is looked at, to 1.24 eV, ε₁ is negative for one polarisation and positive for another, and that is the widest of several such stretches. But to count as hyperbolic it has to be larger in size than ε₂ in both, and no such range is 0.05 eV wide. Within that stretch it comes nearest at 0.79 eV, where ε is −6.3 + 6.6i along a, −3.3 + 17i along b and 3.8 + 3.9i along c."]}, "run_times": {"this_property": ["r²SCAN+rVV10 single point with independent-particle optics (14 atoms, 180 k-points, 266 bands, k·p interpolation between the k-points): 98 s on 16 vCPUs (AMD EPYC)."]}}